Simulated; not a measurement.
{"formula": "Sc4Hf3O12", "space_group": "P-1", "property": "effective masses", "method": {"name": "r²SCAN without spin–orbit coupling or phonons, as the bare bands' conductivity masses, averaged over each edge's carriers at 300 K", "program": "The DFT code and BoltzTraP2 26.3.1"}, "notes": ["A carrier's mass is the harmonic mean over directions.", "The distance to the next band is the least at one k-point, among the states within 0.1 eV of the edge.", "Coordinates of k are in the reciprocal axes of the conventional cell.", "The remaining notes are on the crystal's structure and ground state.", "The gap in r²SCAN is typically 20 to 30% too narrow, by our tests."], "caution": "Some of these results are doubtful; see the notes after them.", "values": {"electron_mass_mₑ": 3.3, "electron_masses_by_direction_mₑ": {"at 17° from [10−1]": 2.4, "at 22° from [1−10]": 3.0, "at 26° from [111]": 6.1}, "electron_density_of_states_mass_mₑ": 3.8, "effective_density_of_conduction_states_at_300_K_per_cm3": 1.8e+20, "conduction_bottom_at": "zone-boundary point k = (0.5, −0.5, 0)", "distance_to_the_next_conduction_band_eV": 0.02, "hole_mass_mₑ": 4.3, "hole_masses_by_direction_mₑ": {"at 18° from [111]": 3.2, "at 9° from [11−1]": 4.7, "at 7° from [1−10]": 5.7}, "hole_density_of_states_mass_mₑ": 8.5, "effective_density_of_valence_states_at_300_K_per_cm3": 6.2e+20, "valence_top_at": "Γ", "distance_to_the_next_valence_band_eV": 0.0}, "structure": {"cell": {"a": 6.156, "b": 6.152, "c": 12.214, "alpha": 99.41, "beta": 99.34, "gamma": 99.7}, "sites": [["Sc", "2i", 0.1051, 0.1363, 0.4059], ["Sc", "2i", 0.1786, 0.3945, 0.6814], ["Sc", "2i", 0.1873, 0.3926, 0.1798], ["Sc", "2i", 0.3585, 0.6789, 0.9456], ["Hf", "2i", 0.1112, 0.1402, 0.9058], ["Hf", "2i", 0.3579, 0.6827, 0.4442], ["Hf", "2i", 0.496, 0.9945, 0.7509], ["O", "2i", 0.0702, 0.4188, 0.8405], ["O", "2i", 0.0814, 0.8247, 0.9639], ["O", "2i", 0.084, 0.8217, 0.4634], ["O", "2i", 0.0848, 0.4222, 0.3415], ["O", "2i", 0.1743, 0.0621, 0.7116], ["O", "2i", 0.1828, 0.0558, 0.2004], ["O", "2i", 0.3179, 0.4151, 0.0374], ["O", "2i", 0.3241, 0.4266, 0.5403], ["O", "2i", 0.4022, 0.6765, 0.7783], ["O", "2i", 0.4069, 0.6833, 0.2817], ["O", "2i", 0.4396, 0.0953, 0.911], ["O", "2i", 0.4445, 0.0917, 0.4118]], "relaxed_in": "r²SCAN", "starting_structure": "a calculated one from the Materials Project"}, "ground_state": {"method": "r²SCAN", "program": "dft", "energy_above_hull_meV_per_atom": 15, "magnetic_order": "none"}, "notes_on_the_results": {"on_the_method": {"known_error": "We have no test on bands as narrow as its electrons' and holes', whose masses depend strongly on the functional, and whose real carriers often hop as small polarons."}}, "run_times": {"this_property": ["r²SCAN single point with band energies, 5 runs (38 atoms, 24 k-points): from 26 s (bands at 71 k-points) to 1.7 min (bands at 320 k-points) on 16 vCPUs (AMD EPYC), summing to 6.7 min.", "BoltzTraP2, band interpolation and Boltzmann transport (38 atoms, 15 bands, 603 irreducible k-points): 14 s on 4 vCPUs (AMD EPYC).", "Together these used 1.8 vCPU-hours."]}}